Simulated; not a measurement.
{"title": "Selective deposition: the packing of a layer of iPrOH [isopropanol] on bare Ru(0001)", "series": [{"series": "Selective deposition: a layer of iPrOH [isopropanol] on each surface", "what_changes": "the surface"}, {"series": "Selective deposition: a layer of each inhibitor on bare Ru(0001)", "what_changes": "the inhibitor"}], "layer": "a layer of C₃H₇O from iPrOH, held by O–Ru bonds", "equation": "iPrOH → C₃H₇O* + ½ H₂", "notation": "A star marks what is bound to the surface.", "method": {"slab": "The slab was cut from the bulk crystal, with 4 atomic layers. The lowest 2 are held at the bulk's places. Its pattern was then repeated in a wider cell. For this record DFT relaxed all but the 50 held atoms of the slab's 100 (Ru₁₀₀), in a periodic cell of 13.49 by 13.49 Å at 120° (1.57 nm²) that is 25 Å high.", "dft": "Plane-wave PAW DFT, with a cutoff of 540 eV (around which the plane waves fade out), a 2×2 mesh of k-points shifted from Γ by 0.5 and 0.5 of a step, Gaussian smearing of 0.2 eV and a dipole correction. Each gas is one molecule in a box, at the same cutoff. Structures were converged on r²SCAN+rVV10's own forces, nearly always to 0.04 eV/Å, and to 0.1 unless a doubt says otherwise, by our optimiser, in which a learned potential only chooses the next point. Each energy is then a single point with a search for lower electronic states, magnetic ones included. The values in optB88-vdW, rev-vdW-DF2 and RPBE are such single points on r²SCAN+rVV10's structures, and not those methods' own minima or saddles. RPBE has no dispersion term, so can put a state that dispersion binds, as it does a large adsorbed molecule, far too high.", "form": "Its form is the product of a first reaction on the clean face: scission of its O–H bond. Our rule on r²SCAN+rVV10's rates picked it as the likeliest to last, of the forms that were calculated. The hydrogen that it leaves on the face is taken to go as H₂, with no barrier calculated. The fragment may well go on to lose more, which this layer leaves out.", "search": "Molecules were added one at a time, from 693 starts in all, which the potential PET-MAD (PET-MAD-S 1.6, learned from r²SCAN without spin), with D3(BJ) added, relaxed and ranked. The molecules could change their sites, and evenly spaced starts were tried too. The best were also annealed from 450 K with a second learned potential. At each listed coverage DFT took a few steps from the best few of each search, and relaxed the lowest. A lower packing may exist."}, "known_errors": ["This method's transition states missed our check against measurements: r²SCAN+rVV10 put 18 of 19, mostly of small molecules on silicon and metals, lower against the gas than experiments do, and was off by 0.38 eV on average (76% of their mean size, or 3.7 decades in a rate at 250 °C), and rev-vdW-DF2 by 0.30 eV (59%). A second check judged r²SCAN+rVV10's mean errors by pass marks that we fixed beforehand. Its measurements are mostly of small molecules, and its desorptions mostly of weakly bound ones, near 200 K. The 55 free-energy barriers to desorption from metals were 22% off, mostly too high, which passes, but is no better than guessing one value for all (rev-vdW-DF2 was 30% off, mostly too low, and misses). Without Au and Ag r²SCAN+rVV10's error is 32%, which would miss. The 31 on bare oxides and graphite were 18% off, which passes (rev-vdW-DF2 was 29% off, and misses). The 20 prefactors of desorption were 1.5 decades off, mostly too high, which only just passes, but is no better than guessing one value for all. The 16 free-energy barriers to a first reaction on metals were 26% off, mostly too low, which misses (rev-vdW-DF2 was 26% off, mostly too low, and misses). The 14 free-energy barriers to a layer's decomposition on metals were 51% off, mostly too high, which misses, and is no better than guessing one value for all (rev-vdW-DF2 was 50% off, and misses). The worst was four times too high, in a perfect layer that left its fragments no free site, and 3 more layers gave no value. The 10 chances that a precursor reacts at a collision were 4.2 decades off, too high in 8, which misses, and is no better than guessing one value for all (rev-vdW-DF2 was 4.0 decades off, too high in 8, and misses). About half of those references are our estimates from the dose that saturates a face, whereas the calculation is for its best site. The 12 chances that H₂ or CH₄ reacts at a collision with a metal were 1.6 decades off, too high in 12, which passes (rev-vdW-DF2 was 1.0 decades off, too high in 10, and passes). The 43 full layers' densities were 27% off, which misses. On metals the outcome was right for 42 of 43 molecules that react on heating, and 18 of 27 that leave whole, which misses. Another 5 of its slowest cases hadn't ended. No rate was checked for a precursor of Mo, Ru or Hf, on a native oxide, or for any precursor on a layer.", "Of 30 random early layers that were searched again, twice as hard and from another seed, 28 (nine on conductors) were compared in r²SCAN+rVV10, as the other two had since been given another form. The full layer's count changed in 10 (36%), by one molecule in seven and by two in three, so its density is rough. At the same coverage the mean energy of adding moved by 0.05 eV on average (4% of its mean size), either way. The first molecule's moved by over 0.1 eV in five, and by 0.69 eV (32%) at most.", "Every molecule takes one form, that of the first on the clean face, and counts only if it lies about as close to the face as that. Later reactions, such as further bonds to the face or cross-links, are left out, as are the barriers to adding each molecule. The cell holds a whole number of molecules, so the density comes in steps of 0.63 per nm². A real layer has disorder and gaps that so small a cell can't show.", "Energies are electronic ones, extrapolated to no smearing, with no zero-point, thermal or entropy terms and no spin–orbit coupling. They hold for this slab and coverage, and the slab's size wasn't varied for this case.", "These are calculated steps on ideal slabs, and no forecast of whether or where a film grows, even where the methods agree. A rule that we built on such steps called 22 of 50 published cases of selective deposition rightly (44%), where always saying “no selectivity” gets 25."], "coverages": {"about": "An energy of adding is the equation's, for each molecule that was added since the row before, and is negative where that is favourable. Heights are those of each molecule's top atom above the clean face's four highest heavy atoms. The hidden share and the widest opening (a circle's diameter) are of the molecules' van der Waals spheres, seen from straight above. The spacing is the mean distance to the nearest molecule's foot. Charges are Bader's, for each molecule's largest fragment. All but the energies are r²SCAN+rVV10's.", "in_order": [{"molecules": 0, "per_nm2": 0.0, "dipole_e_Å": 0.04, "work_function_eV": 5.14}, {"molecules": 1, "per_nm2": 0.6, "energy_of_adding_eV": {"r²SCAN+rVV10": -1.24, "rev-vdW-DF2": -1.09, "optB88-vdW": -1.18, "RPBE": -0.09}, "bonds_to_the_face": {"O–Ru": {"for_each_molecule": 3.0, "mean_Å": 2.15}}, "heights_Å": [4.5], "spacing_Å": 13.5, "hidden_share": 0.15, "widest_opening_Å": 9.8, "charge_e": -0.49, "dipole_e_Å": 0.48, "work_function_eV": 4.63}, {"molecules": 2, "per_nm2": 1.3, "bonds_to_the_face": {"O–Ru": {"for_each_molecule": 3.0, "mean_Å": 2.14}}, "heights_Å": [4.5, 4.5], "spacing_Å": 6.8, "hidden_share": 0.3, "widest_opening_Å": 8.0, "charge_e": -0.51, "dipole_e_Å": 0.86, "work_function_eV": 4.19}, {"molecules": 3, "per_nm2": 1.9, "bonds_to_the_face": {"O–Ru": {"for_each_molecule": 3.0, "mean_Å": 2.15}}, "heights_Å": [4.5, 4.5, 4.5], "spacing_Å": 5.0, "hidden_share": 0.45, "widest_opening_Å": 6.7, "charge_e": -0.52, "dipole_e_Å": 1.16, "work_function_eV": 3.84}, {"molecules": 4, "per_nm2": 2.5, "bonds_to_the_face": {"O–Ru": {"for_each_molecule": 3.0, "mean_Å": 2.15}}, "heights_Å": [4.6, 4.6, 4.6, 4.6], "spacing_Å": 4.9, "hidden_share": 0.61, "widest_opening_Å": 4.9, "charge_e": -0.53, "dipole_e_Å": 1.39, "work_function_eV": 3.56}, {"molecules": 5, "per_nm2": 3.2, "bonds_to_the_face": {"O–Ru": {"for_each_molecule": 3.0, "mean_Å": 2.16}}, "heights_Å": [4.6, 4.6, 4.6, 4.7, 4.7], "spacing_Å": 4.8, "hidden_share": 0.76, "widest_opening_Å": 3.5, "charge_e": -0.54, "dipole_e_Å": 1.61, "work_function_eV": 3.3}, {"molecules": 6, "per_nm2": 3.8, "is": "the full layer", "bonds_to_the_face": {"O–Ru": {"for_each_molecule": 3.0, "mean_Å": 2.17}}, "heights_Å": [4.5, 4.5, 4.6, 4.6, 4.6, 4.7], "spacing_Å": 4.5, "hidden_share": 0.88, "widest_opening_Å": 2.4, "charge_e": -0.55, "dipole_e_Å": 1.77, "work_function_eV": 3.11}, {"molecules": 7, "per_nm2": 4.4, "is": "one more than the full layer", "bonds_to_the_face": {"O–Ru": {"for_each_molecule": 2.9, "mean_Å": 2.18}}, "heights_Å": [4.5, 4.5, 4.6, 4.6, 4.7, 4.9, 4.9], "spacing_Å": 3.9, "hidden_share": 0.97, "widest_opening_Å": 0.6, "charge_e": -0.55, "dipole_e_Å": 1.77, "work_function_eV": 3.09}]}, "full_layer": {"criterion": "By our own criterion the layer is full once further molecules would each gain over 0.8 eV less than the first, on average. That is, roughly and within bounds of our own, how much more weakly a molecule could bind and still be taken up and stay at 200 °C.", "molecules": 6, "per_nm2": 3.8, "count_by_each_method_among_the_listed_coverages": {"r²SCAN+rVV10": 6, "rev-vdW-DF2": 6, "optB88-vdW": 6, "RPBE": 5}}, "values": [{"quantity": "the energy of adding the first molecule", "eV": {"r²SCAN+rVV10": -1.24, "rev-vdW-DF2": -1.09, "optB88-vdW": -1.18, "RPBE": -0.09}, "agreement": "The slab's 3 methods with dispersion agree on the sign, and span 0.15 eV, or 12% of r²SCAN+rVV10's value. RPBE, without dispersion, has the same sign as r²SCAN+rVV10."}, {"quantity": "the mean energy of adding a molecule, up to the full layer", "eV": {"r²SCAN+rVV10": -1.13, "rev-vdW-DF2": -0.94, "optB88-vdW": -1.06, "RPBE": 0.26}, "agreement": "The slab's 3 methods with dispersion agree on the sign, and span 0.19 eV, or 17% of r²SCAN+rVV10's value. RPBE, without dispersion, has the opposite sign to r²SCAN+rVV10."}], "notes": ["On a 3×3 mesh of k-points, r²SCAN+rVV10 moves the first molecule's energy by +0.03 eV (2%).", "On a 3×3 mesh of k-points, r²SCAN+rVV10 moves the full layer's mean energy by +0.02 eV (2%)."], "structure": {"about": "The full layer as r²SCAN+rVV10 relaxed it, in Å, without the hydrogens on carbon. The vacuum lies along +z.", "cell_in_the_plane": [[13.49, 0.0], [-6.74, 11.68]], "molecules": ["C -2.65 6.12 15.64; C -3.94 6.83 15.28; C -5.18 6.12 15.77; O -4.01 6.98 13.86", "C 4.38 7.51 15.95; C 4.12 8.83 15.26; C 2.84 9.49 15.70; O 4.06 8.61 13.83", "C -0.94 9.70 15.73; C -0.28 10.98 15.28; C -1.08 12.22 15.62; O -0.08 10.93 13.86", "C 9.46 1.97 15.78; C 10.79 1.47 15.27; C 11.98 2.26 15.78; O 10.79 1.54 13.83", "C 0.93 5.30 15.76; C 1.61 4.04 15.28; C 3.08 3.97 15.62; O 1.44 3.93 13.85", "C 8.56 12.06 15.90; C 7.62 11.08 15.24; C 7.62 9.73 15.93; O 7.99 10.92 13.87"], "atoms_of_the_face_that_they_are_bonded_to": "Ru 12.10 0.80 12.30; Ru 9.47 0.80 12.30; Ru 6.74 0.78 12.33; Ru 1.35 0.73 12.30; Ru 10.79 3.11 12.33; Ru 2.71 3.10 12.33; Ru 0.05 3.15 12.31; Ru 9.45 5.47 12.32; Ru 1.35 5.46 12.34; Ru 8.11 7.73 12.31; Ru 5.39 7.78 12.34; Ru 2.70 7.79 12.34; Ru -2.70 7.78 12.32; Ru 6.78 10.15 12.29; Ru 4.05 10.08 12.29; Ru 1.30 10.15 12.30; Ru -1.35 10.12 12.32; Ru -4.05 10.15 12.33"}, "run_times": ["search for a layer's packing with the learned potential PET-MAD and D3(BJ), 9 runs (111 to 199 atoms): 322 to 853 s each on 32 vCPUs (AMD EPYC, Intel Xeon).", "r²SCAN+rVV10 relaxation, with the learned potential PET-MAD choosing the steps, 3 runs (100 to 155 atoms): 81 to 1,064 s each on 16 vCPUs (Intel Xeon).", "r²SCAN+rVV10 single point, with a search for lower electronic states, 11 runs (100 to 188 atoms): 1,224 to 5,692 s each on 16 vCPUs (AMD EPYC, Intel Xeon).", "anneals by molecular dynamics, and relaxations with a learned potential, and not DFT, 8 runs (111 to 188 atoms): 81 to 203 s each on one shared H100.", "r²SCAN+rVV10 start of a relaxation, with the learned potential PET-MAD choosing the steps, 40 runs (111 to 188 atoms): 123 to 956 s each on 16 vCPUs (AMD EPYC, Intel Xeon).", "r²SCAN+rVV10 relaxation of a molecule in the DFT code, with the learned potential PET-MAD choosing the steps, 2 runs (2 to 12 atoms): 11 to 32 s each on 8 vCPUs (AMD EPYC).", "r²SCAN+rVV10 single point of a molecule in the DFT code, with a search for lower electronic states, 2 runs (2 to 12 atoms): 20 to 36 s each on 8 vCPUs (AMD EPYC).", "search for a layer's weakest molecule with the learned potential PET-MAD and D3(BJ) (166 atoms): 49 s on 16 vCPUs (Intel Xeon).", "rev-vdW-DF2 single point, with a search for lower electronic states, 9 runs (100 to 177 atoms): 531 to 2,730 s each on 16 vCPUs (AMD EPYC, Intel Xeon).", "optB88-vdW single point, with a search for lower electronic states, 9 runs (100 to 177 atoms): 640 to 1,947 s each on 16 vCPUs (AMD EPYC, Intel Xeon).", "RPBE single point, with a search for lower electronic states, 9 runs (100 to 177 atoms): 741 to 2,520 s each on 16 vCPUs (AMD EPYC, Intel Xeon).", "rev-vdW-DF2 single point of a molecule in the DFT code, with a search for lower electronic states, 2 runs (2 to 12 atoms): 18 to 23 s each on 8 vCPUs (AMD EPYC).", "optB88-vdW single point of a molecule in the DFT code, with a search for lower electronic states, 2 runs (2 to 12 atoms): 16 to 24 s each on 8 vCPUs (AMD EPYC).", "RPBE single point of a molecule in the DFT code, with a search for lower electronic states, 2 runs (2 to 12 atoms): 9 to 19 s each on 8 vCPUs (AMD EPYC).", "r²SCAN+rVV10 single point, with a search for lower electronic states, 3 runs (100 to 166 atoms): 842 to 2,250 s each on 32 vCPUs (AMD EPYC, Intel Xeon)."]}